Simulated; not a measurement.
{"formula": "AgOsCl2F6", "space_group": "Cmmm", "property": "Mössbauer parameters", "of": {"nucleus": "189Os"}, "method": {"name": "r²SCAN+rVV10", "program": "dft", "known_error": "These runs use the DFT code's usual PAW data, as the ground state did."}, "notes": ["The parameters are for atoms at rest. Velocities are for the γ ray of 36.2 keV. The coupling is eQVzz, for the ground level's tabulated quadrupole moment Q of +860 mb (Stone, IAEA, INDC(NDS)-0833, 2021).", "The hyperfine field rests on the calculated magnetic order, leaves out its orbital and dipolar parts, which can be as large, and isn't given as a value. It has hardly been tested at this nucleus, and may be several times off.", "The isomer shift is against a source of ¹⁸⁹Ir, from the density at the nucleus by a straight line that is fitted to the measured shifts of 5 sites. So few sites, none of them in an alloy, make the known error itself unsure, and three of them are complex ions, which we calculated in salts of our own choice. We haven't compared this nucleus's calculated couplings with measured ones.", "Spin–orbit coupling is left out, which can move the gradients at and beside Os. In our tests it moved some heavy elements' by next to nothing, and Bi's in Bi₂Se₃ by over half.", "The gradients are those of the magnetic state, whose order, uneven filling of the orbitals or slight distortion can give a site a gradient or an asymmetry that the structure's symmetry forbids.", "The gradient at Os depends on how its open d shell is filled, which spin–orbit coupling, left out here, can change. In our tests on four salts of Fe with nearly degenerate d orbitals, the splittings were mostly 1.6 to 3 times too large.", "Where the asymmetry is near 1, the signs and Vzz's axis say little.", "The remaining notes are on the crystal's structure and ground state.", "Without a U, the gap in r²SCAN+rVV10 of a compound with moments on an open d shell can be several times too narrow.", "With spin–orbit coupling a gap in r²SCAN+rVV10 is usually too narrow, so it needn't be nearer the real one than the gap without.", "The magnetic orders were compared without spin–orbit coupling, which is strong on Os, and can change which is lowest.", "r²SCAN+rVV10 can choose the wrong magnetic order, or give one to a crystal that really has none."], "caution": "The crystal's structure or ground state is in some doubt; see the notes after the results.", "structure": {"cell": {"a": 7.266, "b": 8.396, "c": 6.253}, "sites": [["Ag", "2a", 0, 0, 0], ["Os", "2b", 0.5, 0, 0], ["Cl", "4j", 0, 0.1191, 0.5], ["F", "4i", 0, 0.2743, 0], ["F", "8o", 0.3115, 0, 0.2069]], "relaxed_in": "r²SCAN+rVV10", "starting_structure": "a calculated one from the Alexandria database"}, "values": {"sites": {"Os": {"isomer_shift_mm_per_s": 0.27, "quadrupole_coupling_mm_per_s": 5.23, "Vzz_1e21_V_per_m2": 7.35, "asymmetry": 0.93, "Vzz_axis": "along b (towards a neighbouring F)", "contact_hyperfine_field_T": null}}}, "ground_state": {"method": "r²SCAN+rVV10", "program": "dft", "energy_above_hull_meV_per_atom": 47, "magnetic_order": "ferromagnetic", "kind_of_order_is_decided_in_this_method": false}, "notes_on_the_results": {"notes": ["At Os the calculation gives a contact hyperfine field of −130.1 T, counted as positive along the crystal's net spin moment.", "By Löwdin's projections in the DFT code, Os's d orbitals hold 5.36 electrons, and dxy + dx²−y² − (dxz + dyz)/2 − dz² is +0.01, with z along the axis of Vzz. These counts move charge from anions to cations, so they compare only between sites with like neighbours, and to about 0.03 electron. A positive imbalance makes Vzz more positive, but uneven p orbitals, which aren't counted, often outweigh it.", "The remaining notes are on the crystal's structure and ground state.", "The crystal's relaxation began in space group Pmmn with 20 atoms in the primitive cell, and ended within 0.03 Å of the higher symmetry of space group Cmmm.", "The magnetic order is undecided, since the lowest states are too close to rank with confidence.", "The gap depends on the order: in r²SCAN+rVV10 and on the same k-points, another state, with opposed spins and no net moment, has a gap that is 0.06 eV wider."]}, "run_times": {"this_property": ["r²SCAN+rVV10 single point with electric field gradients (20 atoms, 128 k-points, spin-polarised): 97 s on 4 vCPUs (Intel Xeon).", "r²SCAN+rVV10 single point (20 atoms, 128 k-points, spin-polarised): 81 s on 16 vCPUs (Intel Xeon).", "Together these used 28 vCPU-minutes."]}}